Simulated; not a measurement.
{"formula": "VCrRu", "space_group": "P4/nmm", "property": "altermagnetism and spin splitting", "method": {"name": "r²SCAN", "program": "dft", "known_error": "Its classing of a given order agreed with a second analysis for all 137 antiferromagnets in our tests, so it is as sure as the calculated order and structure."}, "notes": ["In the calculated order, spins are opposed in all of the Cr–Cr pairs at 2.51 Å and in all of the Cr–V pairs at 2.59 Å. The real crystal's pattern can be another.", "The remaining notes are on the crystal's structure and ground state.", "r²SCAN puts the magnetic metals Cr, Fe and Co too low in energy beside many of their compounds, so one that has been made can seem unstable, most of all where that element is among its competing phases.", "r²SCAN can give a metal moments that are too large, or that the real one lacks, and can choose the wrong order."], "values": {"is_altermagnet": false, "largest_spin_moment_within_a_sphere_μB": 2.0}, "structure": {"origin_choice": 2, "cell": {"a": 2.938, "c": 9.159}, "sites": [["V", "2c", 0.25, 0.25, 0.2456], ["Cr", "2c", 0.25, 0.25, 0.923], ["Ru", "2c", 0.25, 0.25, 0.6061]], "relaxed_in": "r²SCAN", "starting_structure": "a calculated one from the Alexandria database"}, "ground_state": {"method": "r²SCAN", "program": "dft", "energy_above_hull_meV_per_atom": 98, "magnetic_order": "antiferromagnetic"}, "notes_on_the_results": {"notes": ["It isn't an altermagnet, since a translation takes one spin's atoms to the other's, which makes the two spins' bands the same at every k-point. None of the orders that were searched is one."]}}